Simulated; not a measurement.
{"formula": "ZrTi2Ge", "space_group": "Cmcm", "property": "magnetic ordering temperature, exchange couplings and magnons", "method": {"name": "r²SCAN linear response, with a classical Monte Carlo", "program": "The DFT code and UppASD 6.0.2"}, "notes": ["The spins are turned slightly, with all the electrons free to relax, and the energy is mapped on E = −Σ J e·e over pairs of unit vectors, so a positive J favours parallel spins.", "The model leaves out anisotropy, which can hold a collinear order against a small gain.", "The Curie–Weiss temperature is much rougher than an ordering temperature, and can have the wrong sign where couplings compete.", "A coupling's neighbours are the number of such pairs that an atom of its first site has, on average.", "An element's sites are numbered as they come in the structure."], "caution": "Some of these results are doubtful; see the notes after them.", "values": {"neel_temperature_K": 102, "mean_field_temperature_K": 316, "curie_weiss_temperature_K": -88, "model_keeps_the_order": false, "magnon_bandwidth_meV": null, "mean_spins_with_what_they_induce_μB": {"Ti1": 0.73, "Ti2": 0.7}, "chief_couplings": [{"pair": "Ti1–Ti2", "distance_Å": 2.72, "neighbours": 4, "spins": "parallel", "J_meV": 10.1}, {"pair": "Ti1–Ti2", "distance_Å": 2.95, "neighbours": 2, "spins": "opposed", "J_meV": -16.9}, {"pair": "Ti1–Ti2", "distance_Å": 8.44, "neighbours": 4, "spins": "parallel", "J_meV": 0.32}, {"pair": "Ti1–Ti1", "distance_Å": 2.93, "neighbours": 2, "spins": "opposed", "J_meV": -27.1}, {"pair": "Ti1–Ti1", "distance_Å": 3.85, "neighbours": 2, "spins": "parallel", "J_meV": -6.7}, {"pair": "Ti1–Ti1", "distance_Å": 3.85, "neighbours": 2, "spins": "parallel", "J_meV": -4.3}, {"pair": "Ti1–Ti1", "distance_Å": 4.84, "neighbours": 4, "spins": "opposed", "J_meV": 4.7}, {"pair": "Ti2–Ti2", "distance_Å": 2.97, "neighbours": 2, "spins": "opposed", "J_meV": -10.5}, {"pair": "Ti2–Ti2", "distance_Å": 3.85, "neighbours": 2, "spins": "parallel", "J_meV": -5.6}, {"pair": "Ti2–Ti2", "distance_Å": 3.85, "neighbours": 2, "spins": "parallel", "J_meV": -3.6}]}, "structure": {"cell": {"a": 3.853, "b": 19.504, "c": 3.843}, "sites": [["Zr", "4c", 0, 0.1962, 0.25], ["Ti", "4c", 0, 0.5566, 0.25], ["Ti", "4c", 0, 0.9419, 0.25], ["Ge", "4c", 0, 0.341, 0.25]], "relaxed_in": "r²SCAN", "starting_structure": "a calculated one from the Alexandria database"}, "ground_state": {"method": "r²SCAN", "program": "dft", "energy_above_hull_meV_per_atom": 4, "magnetic_order": "antiferromagnetic"}, "notes_on_the_results": {"notes": ["The state that began with all its spins parallel has lost its moments, and lies 13 meV per spin above this order in r²SCAN, which is far less than parallel spins do in the model. So its spins don't follow the model, and none of these values can be relied on.", "In this calculation it is a metal.", "All of one atom's couplings add up to: Ti1 +89.8, Ti2 +63.8 meV. In such a sum each counts as positive where it favours this order. The model fades them out between 12 and 24 Å, and each sum is of the faded ones, though the chief couplings are given whole. In the model, parallel spins lie 49 meV per spin above this order, with the structure held.", "Cooled in UppASD, the model ends in another collinear order, 0.04 meV per spin below this order. That gain is 0.1% of the cooled state's energy. In that state the Ti1–Ti2 pairs at 7.52 Å that are parallel in this order have a mean cosine of −0.99, and the Ti1–Ti2 pairs at 8.44 Å that are parallel in this order have a mean cosine of −0.98.", "In a classical Monte Carlo (UppASD) the cooled state orders at 102 K, against 316 K in mean field. That state isn't the collinear order that was calculated, but is nearly level with it and has no net moment either, so its temperatures are taken for the crystal's. In one direction its order has next to no stiffness, since its layers or chains are hardly coupled or since couplings cancel, and a lone layer or chain of such spins never quite orders. So the Monte Carlo's figure is only an estimate: the temperature at which the order spreads across the finite sample that was simulated, or across one of its layers. Whether and where the real crystal orders would depend on its anisotropy and on quantum fluctuations, which are left out. Couplings that oppose this order cancel 45% of those that favour it. The Monte Carlo's figure is sensitive to errors in that share.", "The response is on a k-mesh of 360 points, with a smearing of 0.1 eV.", "Moments this small change their size as they turn, which the model leaves out, so the temperatures may be wrong by a factor of two or more.", "A metal's distant couplings converge slowly. In our test on 142 metals of up to 16 atoms, by the force theorem, a k-mesh 1.5 times as fine, with the couplings faded out by 36 Å, changed the mean-field temperature by a median 1%. It changed those stiffnesses and magnon speeds that we would give as values by a median 3%, and one in ten by over 14%, and it reversed the order's stability against small turns in 9 of the metals.", "The remaining notes are on the crystal's structure and ground state.", "Only some starts reach its moments, and DFT often gives such a metal moments that the real one lacks, so this one's may not be real."]}, "run_times": {"this_property": ["r²SCAN single point (16 atoms, 50 k-points, spin-polarised, light settings): 14 s on 4 vCPUs (AMD EPYC).", "r²SCAN single point with exchange couplings (16 atoms, 360 k-points, spin-polarised): 39 min on 16 vCPUs (Intel Xeon).", "UppASD, classical Heisenberg Monte Carlo temperature scan with the model's ground state and spin waves (8 spins and 6,608 couplings per cell, supercells of some thousands of spins): 25 min on 4 vCPUs (AMD EPYC).", "Together these used 12 vCPU-hours."]}}